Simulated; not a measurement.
{"formula": "AgAu14Bi", "space_group": "P4/mmm", "property": "Mössbauer parameters", "of": {"nucleus": "197Au"}, "method": {"name": "r²SCAN", "program": "dft", "known_error": "Those of linear gold(I) were 11 to 38% too small, and those of square-planar gold(III) up to 1.9 mm/s off, most of all where the measured one is near zero."}, "notes": ["Spin–orbit coupling is left out, which can move the gradients at and beside Au and Bi. In our tests it moved some heavy elements' by next to nothing, and Bi's in Bi₂Se₃ by over half."], "caution": "Some of these results are doubtful; see the notes after them.", "structure": {"cell": {"a": 5.951, "c": 8.244}, "sites": [["Ag", "1a", 0, 0, 0], ["Au", "1b", 0, 0, 0.5], ["Au", "1d", 0.5, 0.5, 0.5], ["Au", "2e", 0, 0.5, 0.5], ["Au", "2f", 0, 0.5, 0], ["Au", "8r", 0.2445, 0.2445, 0.2567], ["Bi", "1c", 0.5, 0.5, 0]], "relaxed_in": "r²SCAN", "starting_structure": "a calculated one from the Alexandria database"}, "values": {"sites": {"Au1": {"isomer_shift_mm_per_s": null, "quadrupole_splitting_mm_per_s": -0.11}, "Au2": {"isomer_shift_mm_per_s": null, "quadrupole_splitting_mm_per_s": 0.26, "Vzz_1e21_V_per_m2": 2.47, "asymmetry": 0, "Vzz_axis": "along c"}, "Au3": {"isomer_shift_mm_per_s": null, "quadrupole_splitting_mm_per_s": 0.18}, "Au4": {"isomer_shift_mm_per_s": null, "quadrupole_splitting_mm_per_s": -0.88, "Vzz_1e21_V_per_m2": -7.55, "asymmetry": 0.8, "Vzz_axis": "along c"}, "Au5": {"isomer_shift_mm_per_s": null, "quadrupole_splitting_mm_per_s": -0.43, "Vzz_1e21_V_per_m2": -3.92, "asymmetry": 0.41, "Vzz_axis": "at right angles to c"}}}, "ground_state": {"method": "r²SCAN", "program": "dft", "energy_above_hull_meV_per_atom": 44, "magnetic_order": "none"}, "notes_on_the_results": {"notes": ["The parameters are for atoms at rest. Velocities are for the γ ray of 77.3 keV. The splitting has the sign of eQVzz, for the ground level's tabulated quadrupole moment Q of +547 mb (Stone, IAEA, INDC(NDS)-0833, 2021). A site's number counts its element's sites in the structure's order.", "At Au1 the isomer shift comes out as −0.78 mm/s.", "At Au1, a coarser mesh of k-points changes the quadrupole splitting by 0.05 mm/s.", "So its gradient, in 10²¹ V/m², isn't given as a value: Vzz = −1.07 along c and η = 0.", "At Au2 the isomer shift comes out as −1.18 mm/s.", "At Au2, a coarser mesh of k-points changes the quadrupole splitting by 0.04 mm/s.", "At Au3 the isomer shift comes out as −0.86 mm/s.", "At Au3, a coarser mesh of k-points changes the quadrupole splitting by 0.05 mm/s.", "So its gradient, in 10²¹ V/m², isn't given as a value: Vzz = +1.70 at right angles to c (towards a neighbouring Au) and η = 0.05.", "At Au4 the isomer shift comes out as −0.02 mm/s.", "At Au5 the isomer shift comes out as −0.45 mm/s.", "By Löwdin's projections in the DFT code, Au2's d orbitals hold 9.79 electrons, and dxy + dx²−y² − (dxz + dyz)/2 − dz² is 0.00, with z along the axis of Vzz; Au4's d orbitals hold 9.77 electrons, and dxy + dx²−y² − (dxz + dyz)/2 − dz² is −0.01, with z along the axis of Vzz; Au5's d orbitals hold 9.78 electrons, and dxy + dx²−y² − (dxz + dyz)/2 − dz² is −0.01, with z along the axis of Vzz. These counts move charge from anions to cations, so they compare only between sites with like neighbours, and to about 0.03 electron. A positive imbalance makes Vzz more positive, but uneven p orbitals, which aren't counted, often outweigh it.", "The isomer shift is against a source in Pt, from the density at the nucleus by a straight line that is fitted to the measured shifts of 12 sites. It misses those by nearly a fifth of their range, so the shift isn't given as a value."]}, "run_times": {"this_property": ["r²SCAN single point with electric field gradients (16 atoms, 640 k-points): 2.8 min on 4 vCPUs (Intel Xeon).", "r²SCAN single point with electric field gradients on a coarser k-mesh as a check (16 atoms, 294 k-points): 24 s on 4 vCPUs (Intel Xeon).", "r²SCAN single point (16 atoms, 720 k-points): 59 s on 16 vCPUs (Intel Xeon).", "Together these used 28 vCPU-minutes."]}}